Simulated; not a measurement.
{"formula": "Ba2NbVS6", "space_group": "C2/m", "property": "magnetic ground state among collinear orders", "method": {"name": "r²SCAN", "program": "dft", "known_error": "On insulators without a U in our tests, it told rightly whether a magnet has a net moment or is an antiferromagnet in 124 of 135, missed measured ordered moments by 0.4 μB on average, and gave an order to 9 of 22 that really have none. Its competing phases and elements may have used any of our builds. Put on one zero, their energies agreed within 0.13 meV per atom in nine of ten, but about one magnetic run in fifty ended in another state."}, "notes": ["The moments are spins alone, and a site's is that within a sphere whose radius is about 0.4 of its atom's shortest bond."], "caution": "Some of these results are doubtful; see the notes after them.", "structure": {"cell": {"a": 11.894, "b": 6.805, "c": 12.294, "beta": 111.9}, "sites": [["Ba", "4i", 0.1283, 0, 0.3685], ["Ba", "4i", 0.288, 0, 0.8771], ["Nb", "2a", 0, 0, 0], ["Nb", "2d", 0, 0.5, 0.5], ["V", "4i", 0.4249, 0, 0.2465], ["S", "4i", 0.2189, 0, 0.1025], ["S", "4i", 0.3662, 0, 0.6102], ["S", "8j", 0.0188, 0.2523, 0.8661], ["S", "8j", 0.1231, 0.2524, 0.6402]], "relaxed_in": "r²SCAN", "starting_structure": "a calculated one from the Alexandria database"}, "values": {"magnetic_order": "antiferromagnetic", "kind_of_order_is_decided_in_this_method": true, "net_moment_μB_per_formula_unit": 0.0, "site_moments_μB": {"V": [1.44, -1.44]}, "list_of_orders_from_another_structure_or_filling": [{"order": "the ground state's order (spins opposed in all of the V–V pairs at 5.93 Å and 2/3 at 6.73 Å)", "energy_meV_per_magnetic_atom": -41}, {"order": "spins opposed in all of the V–V pairs at 5.93 Å and 1/3 at 6.73 Å", "energy_meV_per_magnetic_atom": -37}, {"order": "spins opposed in none of the V–V pairs at 5.93 Å and 1/3 at 6.73 Å", "energy_meV_per_magnetic_atom": -23}, {"order": "spins opposed in none of the V–V pairs at 5.93 Å and 2/3 at 6.73 Å", "energy_meV_per_magnetic_atom": -18.7}, {"order": "parallel spins", "energy_meV_per_magnetic_atom": 0}]}, "ground_state": {"method": "r²SCAN", "program": "dft", "energy_above_hull_meV_per_atom": 34}, "notes_on_the_results": {"notes": ["By their coarse meshes of k-points, the list's energies can be several meV off.", "The runs in the list of orders had another structure, spin state or filling of the orbitals than the ground state, so their energies don't measure the coupling of its spins.", "The crystal's relaxation began in space group R-3m with 20 atoms in the primitive cell, and didn't keep that symmetry.", "Spins are opposed in all of the V–V pairs at 5.81 Å and in none at 6.80 Å.", "This is the lowest state found from 11 collinear starts. The list's distances and energies, per V, are from rougher runs with fewer k-points, on the structure to which parallel spins first relaxed. With the two compared states relaxed and with the full k-points, this state lies 66 meV per V below parallel spins. The list leaves out further states, from −9.8 up.", "Parallel spins gain 33 meV per V on leaving the crystal's symmetry, under which the electrons share a degenerate level's orbitals equally. That comes from filling some of those orbitals rather than others, together with the distortion, and mostly from the filling if the atoms hardly move. The comparison of the orders allows for it.", "Calculated moments can open a gap as narrow as this crystal's in one that is really a metal, as r²SCAN's do in TaSe₂, though a real gap may also be wider."]}}